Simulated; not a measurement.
{"formula": "Mg3RhZn8", "space_group": "R3m", "property": "optical response and colour of a metal", "method": {"name": "r²SCAN", "program": "dft", "known_error": "In our tests on 21 metals, its reflectance near 633 nm missed the measured one by 4 percentage points in the median, but by 19 to 28 in copper, TiN and AuAl₂, and in an earlier test by 38 in VN."}, "notes": ["The spectrum is that of independent particles, without local fields or spin–orbit coupling. The free electrons' damping isn't calculated, but taken as 0.1 eV. The transitions between bands are smeared by 0.1 eV, and their lifetimes, which would smooth peaks and dips, are left out.", "A reflectance is a flat surface's at normal incidence, and the colour is that of its mirror reflection in daylight. They and ε are means over polarisations. The film is free-standing and has that mean ε, and the sunlight is AM1.5G. The sphere is far smaller than the wavelength, and a value for a range is a mean over photon energy.", "The lowest plasmon is taken as the first energy at which ε₁ rises through zero with an ε₂ under 2, or under 5 if that zero is sharp. The strongest peak of energy loss can lie far higher. Over 8 eV ε₁ often grazes zero, so the plasmon can be many eV wide, and another zero could have counted. Its energy hasn't been tested against measurement."], "values": {"unscreened_plasma_energy_of_free_electrons_eV": 3.96, "least_unscreened_plasma_energy_over_polarisations_eV": 3.9, "polarisation_of_plasmon_and_onset": "none, as they are those of the mean ε", "lowest_plasmon_eV": 13.01, "interband_onset_eV": null, "reflectance_percent": {"450 nm": 66, "550 nm": 67, "633 nm": 68, "650 nm": 68}, "permittivity_at_633_nm": {"ε1": -8.9, "ε2": 40}, "interband_ε2": {"0.5 eV": 49, "0.75 eV": 47, "1 eV": 50, "1.25 eV": 40, "1.5 eV": 42, "2 eV": 38, "3 eV": 17, "5 eV": 4.9}, "plasmonic_quality_−ε1/ε2_at_633_nm": 0.22, "colour_CIELAB": {"L*": 86, "a*": 0, "b*": 1, "C*": 1}, "sunlight_absorbed_by_an_opaque_piece_percent": 34, "daylight_through_a_10_nm_film_percent": 12, "width_of_hyperbolic_range_eV": 0.0, "absorption_of_a_small_sphere_in_water_um2_per_um3": {"400 to 700 nm": 9.8, "700 to 1350 nm": 3.1}, "mean_interband_ε2_from_800_to_2500_nm": 45}, "structure": {"cell": {"a": 5.032, "c": 24.699}, "sites": [["Mg", "3a", 0, 0, 0], ["Mg", "3a", 0, 0, 0.1292], ["Mg", "3a", 0, 0, 0.5125], ["Rh", "3a", 0, 0, 0.6296], ["Zn", "3a", 0, 0, 0.3165], ["Zn", "3a", 0, 0, 0.8164], ["Zn", "9b", 0.1665, 0.8335, 0.9024], ["Zn", "9b", 0.1688, 0.8312, 0.3976]], "relaxed_in": "r²SCAN", "starting_structure": "a calculated one from the Alexandria database"}, "ground_state": {"method": "r²SCAN", "program": "dft", "energy_above_hull_meV_per_atom": 40, "magnetic_order": "none"}, "notes_on_the_results": {"notes": ["The free electrons' plasma energy is 3.96 eV (3.9 across c and 4.1 along c). The mean ε₁ first rises through zero at 0.62 eV, but with an ε₂ of 51 that is too damped to count as a plasmon. The lowest zero that is sharp, or has little loss, is the plasmon at 13.01 eV.", "The mean ε₂ of the transitions between bands is already over 1 at 0.3 eV, the lowest energy that is looked at, so no onset is given. A clear window, in which it stays under 1 just above the plasmon, is looked for only where the plasmon lies under 5 eV.", "The absorption of a small sphere of it in water has no strong, clear peak between 0.5 and 5 eV, but rises to 82 μm² per μm³ by 5 eV. The sphere's plasmon needs ε₁ near −3.5 and a small ε₂.", "From 1.71 eV to 1.82 eV, ε₁ is negative for one polarisation and positive for another. But to count as hyperbolic it has to be larger in size than ε₂ in both, and no such range is 0.05 eV wide. Within that stretch it comes nearest at 1.74 eV, where ε is 2.3 + 43i across c and −2.9 + 50i along c."]}, "run_times": {"this_property": ["r²SCAN single point with independent-particle optics (12 atoms, 392 k-points, 134 bands, k·p interpolation between the k-points): 3.1 min on 4 vCPUs (Intel Xeon)."]}}